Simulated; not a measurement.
{"formula": "CoRh2Al8", "space_group": "Immm", "property": "Bader charges", "method": {"name": "r²SCAN, with Bader's analysis of the density", "program": "our DFT code", "known_error": "In our tests on over 100 crystals, our DFT code's and VASP's mean charges of an element differed by 0.01 e in the median, and by about 0.3 e at most, in perchlorates, where our DFT code's match a calculation with all the electrons."}, "notes": ["Sites are numbered by element in the order of the structure's list, and are given only where an element's atoms differ by 0.05 e or more.", "A Bader charge is not an oxidation state: in a salt it's usually smaller, and in an alloy it also counts how the atoms share the space.", "Our own script averages the atoms' charges, and gives any maximum of the density on a bond between two like atoms of a non-metal or metalloid to those atoms.", "Electrons between the atoms, as in an electride, count as an atom's unless the density has a maximum there.", "The remaining notes are on the crystal's structure and ground state.", "r²SCAN puts the magnetic metals Cr, Fe and Co too low in energy beside many of their compounds, so one that has been made can seem unstable, most of all where that element is among its competing phases."], "structure": {"cell": {"a": 3.947, "b": 7.107, "c": 11.318}, "sites": [["Co", "2a", 0, 0, 0], ["Rh", "4i", 0, 0, 0.3088], ["Al", "4h", 0, 0.1934, 0.5], ["Al", "4j", 0.5, 0, 0.1422], ["Al", "8l", 0, 0.2732, 0.1588]], "relaxed_in": "r²SCAN", "starting_structure": "a calculated one from the Alexandria database"}, "values": {"mean_charges_e": {"Co": -2.12, "Rh": -4.35, "Al": 1.35}, "charges_of_unlike_sites_e": {"Al1": 1.15, "Al2": 1.23, "Al3": 1.52}, "mean_basin_volumes_Å3": {"Co": 21.0, "Rh": 33.0, "Al": 9.0}}, "ground_state": {"method": "r²SCAN", "program": "our DFT code", "energy_above_hull_meV_per_atom": 103, "magnetic_order": "none"}, "run_times": {"this_property": ["Our DFT code, r²SCAN single point with Bader charges (11 atoms, 540 k-points): 95 s on 4 vCPUs (Intel Xeon)."]}}